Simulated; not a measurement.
{"formula": "NaTl3Np2Te6", "space_group": "C2/m", "property": "band gap", "method": {"name": "HSE06, without phonons or spin–orbit coupling", "program": "dft", "known_error": "We have no test on such magnets, and in our tests on four magnetic dioxides of actinides HSE06 missed the measured gap by 0.3 eV on average."}, "notes": ["HSE06's band edges were sought on its k-mesh, at points where the ground state's bands lie at or near their edges, and where its own levels pointed to a narrower gap. So a place that symmetry doesn't fix is usually taken from those bands, and is only rough.", "Spin–orbit coupling, which is left out, splits a partly filled f shell, and may change this gap markedly.", "Coordinates of k are in the reciprocal axes of the conventional cell.", "The remaining notes are on the crystal's structure and ground state.", "A partly filled 5f shell has several states in r²SCAN, and a calculation can end in one that is up to 0.1 eV per atom above the lowest, with another gap and another ranking of the magnetic orders.", "The ground state's moments on neptunium are the spins alone, without the orbital moments that spin–orbit coupling brings. The real moments on neptunium, and their order, may be quite different, or they may vanish.", "r²SCAN+rVV10 can choose the wrong magnetic order, or give one to a crystal that really has none."], "values": {"band_gap_eV": 1.1, "gap_type": "indirect", "valence_top_at": "zone-boundary point k = (0, 0, 0.5)", "conduction_bottom_at": "near k = (0.67, 0, −0.33)", "least_direct_gap_eV": 1.28, "least_direct_gap_at": "zone-boundary point k = (0, 1, 0)", "band_gap_with_spin_orbit_eV": null}, "structure": {"cell": {"a": 7.755, "b": 13.37, "c": 8.409, "beta": 107.61}, "sites": [["Na", "2a", 0, 0, 0], ["Tl", "2d", 0, 0.5, 0.5], ["Tl", "4h", 0, 0.159, 0.5], ["Np", "4g", 0, 0.3318, 0], ["Te", "4i", 0.2804, 0, 0.7895], ["Te", "8j", 0.249, 0.3235, 0.7774]], "relaxed_in": "r²SCAN+rVV10", "starting_structure": "a calculated one from the Alexandria database"}, "ground_state": {"method": "r²SCAN+rVV10", "program": "dft", "energy_above_hull_meV_per_atom": 37, "band_gap_eV": 0.73, "band_gap_with_spin_orbit_eV": 0.53, "magnetic_order": "antiferromagnetic"}, "notes_on_the_results": {"notes": ["HSE06 with spin–orbit coupling isn't set up here for magnets. The change that the coupling makes in r²SCAN+rVV10 would leave a gap of 0.91 eV, but what it does to this partly filled shell there needn't hold in HSE06."]}, "run_times": {"this_property": ["HSE06 single point with band energies, 2 runs (12 atoms, 3×3×3 k-mesh, bands at 9 k-points, spin-polarised): 13 to 37 min each on 16 vCPUs (Intel Xeon).", "PBEsol+U single point, 2 runs (12 atoms, 8 k-points, spin-polarised): 23 s to 5.0 min each on 4 vCPUs (Intel Xeon).", "PBEsol+U search for the lowest filling of the orbitals (12 atoms, 8 k-points, spin-polarised, light settings): 8.2 min on 4 vCPUs (Intel Xeon).", "Together these used 14 vCPU-hours."]}}